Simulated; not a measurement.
{"step": "CHCHCHC* → CCHCHC* + H*", "face": "C49-TiSi₂(021)", "about": "Part of a network of reactions for the thermal atomic layer deposition of TiSi2 on itself. The slab was cut from the crystal at rev-vdW-DF2's lattice (a = 3.537, b = 13.585, c = 3.572 Å), and is 8.6 Å thick, with its lowest 56% of atoms held and Si outermost. In rev-vdW-DF2 it had the lowest surface energy, by only 0.1%, of 34 endings of 9 low-index faces that aren't polar, each in its smallest cell, at chemical potentials midway between those of the film's equilibria with its two neighbouring solids. In rev-vdW-DF2's tests of this slab with Cl, CO and an adatom, a finer k-mesh than the energies' moved an energy of adsorption by up to 0.010 eV (0.7%), a wider cell (where the site was the same) by 0.01 eV (0.8%), and more held layers by 0.04 eV (3.3%), where the percentages are of those energies' mean size. By rev-vdW-DF2's static energies this ending would take up more Si even at the film's Si-poor limit, so a lone fragment here binds to a face that would probably be partly covered. The solid TiSi2 of a cycle's reactions is the usual form, against which this one's static energy is -0.015 eV an atom in rev-vdW-DF2. The film is taken to be this form of the crystal, though it may grow in another, or be amorphous.", "method": "Plane-wave PAW DFT in our DFT code. rev-vdW-DF2 made the structures and vibrations, from starts that learned potentials proposed, and r²SCAN+rVV10, optB88-vdW and RPBE are single points on those structures. optB88-vdW is close kin to rev-vdW-DF2, so their agreement shows little, and RPBE has no dispersion, so it binds large fragments too weakly. A star marks what is adsorbed. Each fragment is alone in its cell on a clean face, where a film that grows is crowded and rough. Energies are electronic, with no zero-point energy unless they say so. The slab is Ti30Si60, with its lowest 50 atoms held, in a cell of 1.36 nm² by 25 Å, with a dipole correction. Its k-mesh is 2×2 shifted for structures and 3×3 for energies, which are extrapolated from a Gaussian smearing of 0.2 eV. Each energy had a search for lower electronic states. rev-vdW-DF2's also tested for a magnet, and the other methods have spin only where it found one. Wavenumbers are with the slab held still, so by the reduced mass the stretch of a bond to one of its atoms is too low, by up to about half where that atom is much the lighter. Reactants and products are each at their lowest found, and apart, from runs that aren't among those timed here. Atoms count as bonded within 1.22 times the sum of their covalent radii plus 0.1 Å, and hollows of different stacking aren't told apart.", "search": "The learned potential PET-MAD began 18 scans and 40 guesses with the bonds half made, and refined the lowest, which it also tried at 24 other places. Another learned potential climbed from 32 copies of the lowest tops. DFT tried 1 of the lowest paths, and a lower one may exist. Moves between sites and conformers are taken to be faster than the step. One calculator jumped between all these structures, which is the likely cause of any warning on its trajectory's energy.", "known_errors": ["Against 15 barriers of small molecules on Ru, Rh, Ir and NiAl, derived from measurements (three are those of functionals that match molecular beams, one of them RPBE), the mean absolute error was 0.41 eV (46% of the mean size) in rev-vdW-DF2, 0.50 (55%) in r²SCAN+rVV10, 0.35 (39%) in optB88-vdW and 0.16 (18%) in RPBE. On average rev-vdW-DF2 put the 7 from the gas 0.56 eV (77%) too low, the 5 splittings on the surface 0.29 eV (31%) too low and the 3 recombinations 0.28 eV (22%) too high. In rev-vdW-DF2, 29 differences between them of over 0.2 eV (0.87 on average) were 58% off, and 86% had the right sign. So rev-vdW-DF2 missed our pass mark (0.2 eV and 25%, with differences under 50% off and 85% right in sign). RPBE met it. Trends between faces are barely tested. No measured case had a halogen, a precursor or a large ligand, or was on Mo or a silicide.", "A random 162 steps were searched again on PET-MAD alone, about three times as hard and from another seed. In rev-vdW-DF2 its top was over 0.1 eV lower (about 14% of a typical barrier) in 24, and that much higher in 11. Only 10 of the lower ones were converged saddles that lead to the products, and those were at most 0.5 eV lower.", "As a test of the program alone, VASP made r²SCAN+rVV10 single points on the same structures for 1099 steps of smaller fragments without spin. Its barriers differed from our DFT code's by a mean 0.004 eV (0.6% of their mean size), and by at most 0.03."], "outcome": "The top is a saddle that was converged on DFT's forces, with a negative curvature along its mode. DFT relaxations from its two sides gave the structures before and after it. Those could stop at 0.05 eV/Å, so either may be a shelf and no true minimum.", "top_above_the_reactants_eV": {"rev-vdW-DF2": 0.71, "r²SCAN+rVV10": 0.75, "optB88-vdW": 0.76, "RPBE": 0.76, "range": "0.05 eV, 7% of their mean size (0.05 eV without RPBE)"}, "reaction_energy_eV": {"rev-vdW-DF2": 0.05, "r²SCAN+rVV10": -0.16, "optB88-vdW": 0.01, "RPBE": -0.06, "range": "0.21 eV, of values near zero (0.21 eV without RPBE)", "signs": "differ"}, "rates": {"about": "By transition-state theory, at kT/h over the highest in free energy of the top and the two sides, with no tunnelling, diffusion or count of equivalent paths. Where two fragments meet, a constant is per site, and is to be multiplied by both coverages. The adsorbate's atoms vibrate harmonically on a rigid slab, with imaginary modes and those under 50 cm⁻¹ raised to that, which understates the entropy of what is loosely bound.", "°C": [200, 300, 400], "forward": {"rev-vdW-DF2_zero_point_change_to_the_top_eV": -0.16, "rev-vdW-DF2_prefactor_over_the_top_at_300_°C_per_s": "7.6e+12", "log10_rate_constant_per_s": {"rev-vdW-DF2": [7.0, 8.0, 8.8], "r²SCAN+rVV10": [6.5, 7.7, 8.5], "optB88-vdW": [6.4, 7.5, 8.4], "RPBE": [6.4, 7.6, 8.4], "range": [0.6, 0.5, 0.4], "range_without_RPBE": [0.6, 0.5, 0.4]}}, "backward": {"rev-vdW-DF2_zero_point_change_to_the_top_eV": -0.02, "rev-vdW-DF2_prefactor_over_the_top_at_300_°C_per_s": "4.4e+12", "log10_rate_constant_per_s": {"rev-vdW-DF2": [5.8, 7.0, 7.9], "r²SCAN+rVV10": [3.2, 4.9, 6.0], "optB88-vdW": [4.8, 6.2, 7.2], "RPBE": [4.1, 5.6, 6.7], "range": [2.6, 2.1, 1.9], "range_without_RPBE": [2.6, 2.1, 1.9]}}}, "in_rev-vdW-DF2": {"apart": {"CHCHCHC*": "C to 2 Si and 2 Ti; C to 1 Ti (×2); C to 1 Si and 2 Ti", "CCHCHC*": "C to 2 Si and 1 Ti (×2)", "H*": "H to 1 Si"}, "along_the_path": {"before": {"eV_against_the_top_on_the_structures_mesh": -0.7, "parting_C6–H7_Å": 1.11, "bonded": "C to 2 Si and 2 Ti; C to 1 Ti (×2); C to 1 Si and 2 Ti"}, "top": {"eV_against_the_top_on_the_structures_mesh": 0.0, "parting_C6–H7_Å": 1.63, "bonded": "C to 2 Si and 2 Ti; C to 1 Ti (×2); C to 1 Si and 2 Ti; H to 1 Si and 1 Ti"}, "after": {"eV_against_the_top_on_the_structures_mesh": -0.27, "parting_C6–H7_Å": 2.91, "bonded": "C to 2 Si and 2 Ti; C to 1 Ti (×2); C to 1 Si and 2 Ti; H to 1 Si"}}, "at_the_top": {"bonds_to_the_slab_Å": {"C1–Si(s)": [1.91, 1.98], "C1–Ti(s)": [2.3, 2.38], "C2–Ti(s)": [2.33], "C4–Ti(s)": [2.41], "C6–Si(s)": [1.89], "C6–Ti(s)": [2.12, 2.41], "H7–Si(s)": [1.78], "H7–Ti(s)": [1.91]}, "own_bonds_Å": {"C1–C2": 1.46, "C2–H3": 1.09, "C2–C4": 1.42, "C4–H5": 1.09, "C4–C6": 1.41}, "bader_charge_e": -3.05, "bader_charges_e": {"C1": -1.56, "C2": -0.13, "H3": 0.05, "C4": -0.1, "H5": 0.05, "C6": -1.13, "H7": -0.22}, "work_function_eV": {"clean": 4.95, "with_it": 4.63}, "d_band_centre_of_the_bonded_atoms_when_clean_eV": 1.01, "largest_move_of_a_slab_atom_Å": 0.37, "wavenumbers_cm-1": "950i 226 249 339 358 428 490 534 663 780 788 841 857 1011 1120 1179 1305 1335 1356 3034 3071", "structure_Å": "C1 0.00 0.00 0.54; C2 -0.76 -0.97 1.33; H3 -0.28 -1.76 1.91; C4 -2.18 -0.86 1.31; H5 -2.81 -1.55 1.88; C6 -2.68 0.20 0.52; H7 -4.27 -0.12 0.47; Ti(s) 0.95 1.16 -1.30; Ti(s) -1.33 -1.18 -0.92; Si(s) -1.30 1.44 0.17; Si(s) 1.49 -1.08 0.04; Ti(s) -3.87 0.99 -1.03; Si(s) -5.59 -0.95 -0.38"}}, "run_times": ["a search for a fragment's poses with the learned potential PET-MAD (97 atoms): 508 s on 16 vCPUs (AMD EPYC).", "a search for a step's saddles with the learned potential PET-MAD (97 atoms): 939 s on 16 vCPUs (AMD EPYC).", "rev-vdW-DF2 search for a saddle and its ends in our DFT code, with the learned potential PET-MAD choosing the steps (97 atoms): 319 s on 16 vCPUs (AMD EPYC).", "rev-vdW-DF2 relaxation of a slab in our DFT code (90 atoms): 52 s on 16 vCPUs (Intel Xeon).", "rev-vdW-DF2 single point on a slab in our DFT code, with a search for lower electronic states, 3 runs (90 to 97 atoms): 31 to 1,197 s each on 16 vCPUs (AMD EPYC, Intel Xeon).", "r²SCAN+rVV10 single point on a slab in our DFT code, with a search for lower electronic states, 2 runs (90 to 97 atoms): 119 to 135 s each on 16 vCPUs (AMD EPYC).", "optB88-vdW single point on a slab in our DFT code, with a search for lower electronic states, 2 runs (90 to 97 atoms): 33 to 169 s each on 16 vCPUs (AMD EPYC, Intel Xeon).", "RPBE single point on a slab in our DFT code, with a search for lower electronic states, 2 runs (90 to 97 atoms): 44 to 83 s each on 16 vCPUs (AMD EPYC).", "searches for saddles and their ends with a learned potential, and not DFT (97 atoms): 25 s on one shared H100.", "rev-vdW-DF2 force constants of an adsorbate by finite differences in our DFT code, 2 runs (97 atoms): 301 to 411 s each on 16 vCPUs (AMD EPYC)."]}